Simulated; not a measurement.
{"formula": "Bi2CuInSe5", "space_group": "Cmc2_1", "property": "refractive index and optical absorption", "method": {"name": "r²SCAN+rVV10 by independent particles, moved to HSE06's gap, without excitons, local fields, phonons or spin–orbit coupling", "program": "dft", "known_error": "In our tests on 54 crystals with direct gaps over 1.2 eV, it missed the refractive index measured below the gap by 3% on average, while Abbe numbers were about a quarter too high, and absorption near the edge was often only half the measured."}, "notes": ["The onsets share the error of HSE06's gap. In our tests on 56 compounds of Tl, Pb or Bi, HSE06 without spin–orbit coupling missed the measured gap by 0.5 eV on average, and was usually too wide.", "The remaining notes are on the crystal's structure and ground state.", "The ground state's band edges weren't searched for again with spin–orbit coupling, so its gap with that may be too wide. The ground state's two gaps alone don't show whether spin–orbit coupling has inverted the bands.", "r²SCAN+rVV10 puts Cu's and Ag's filled d levels too high, so such a compound's gap is typically 0.6 to 1.1 eV too narrow, and can close.", "With spin–orbit coupling a gap in r²SCAN+rVV10 is usually too narrow, unless the bands are inverted, so it needn't be nearer the real one than the gap without."], "caution": "Some of these results are doubtful; see the notes after them.", "values": {"refractive_index_at_long_wavelengths": 3.71, "electronic_permittivity": 13.8, "refractive_index_at_589_nm": 4.77, "refractive_index_at_589_nm_by_polarisation": {"along a": 4.98, "along b": 4.72, "along c": 4.64}, "birefringence_at_long_wavelengths": 0.206, "birefringence_at_589_nm": 0.332, "abbe_number": null, "onset_of_direct_absorption_at_1_per_μm_eV": 1.37, "onset_above_band_gap_eV": 0.49, "onset_of_direct_absorption_at_10_per_μm_eV": 1.86, "direct_absorption_at_589_nm_per_μm": 25, "efficiency_of_an_ideal_solar_cell_0.5_μm_thick_by_direct_absorption_percent": 18.2}, "structure": {"cell": {"a": 3.957, "b": 18.313, "c": 12.565}, "sites": [["Bi", "4a", 0, 0.0985, 0], ["Bi", "4a", 0, 0.106, 0.4041], ["Cu", "4a", 0, 0.4309, 0.1984], ["In", "4a", 0, 0.2224, 0.6492], ["Se", "4a", 0, 0.0398, 0.6006], ["Se", "4a", 0, 0.2843, 0.9881], ["Se", "4a", 0, 0.3111, 0.2813], ["Se", "4a", 0, 0.368, 0.6523], ["Se", "4a", 0, 0.4953, 0.3636]], "relaxed_in": "r²SCAN+rVV10", "starting_structure": "a calculated one from the Alexandria database"}, "ground_state": {"method": "r²SCAN+rVV10", "program": "dft", "energy_above_hull_meV_per_atom": 69, "magnetic_order": "none"}, "notes_on_the_results": {"notes": ["Every transition is moved up by 0.54 eV, which makes the least direct gap 0.89 eV, as in HSE06. That is also its band gap, to within 0.02 eV.", "The transition across r²SCAN+rVV10's least direct gap, at Γ, is forbidden or nearly so: its Kane energy 2|p|²/m is under 0.01 eV. The first transition at that point whose mean Kane energy is 1 eV or more lies 0.98 eV higher.", "Direct absorption that is under 1 per μm, but can still matter in a thick piece, begins at the least direct gap of 0.89 eV.", "Some polarisation reaches 1 per μm at 1.33 eV, and at 1.59 eV all of them do, a spread of 0.25 eV. By axis, it is first reached at 1.33 eV along a, 1.59 eV along b and 1.54 eV along c.", "Up to 8 eV, the mean ε₂, smoothed by 0.1 eV, has a peak of 19 at 3.4 eV.", "Light of 589 nm lies above the direct gap, so the index there is the real part of a complex one, which we haven't tested and which can change fast with the wavelength. The mean index doesn't rise from 656 nm to 486, where it is 4.83 and 4.79, so it has no Abbe number.", "Sunlight (AM1.5G) offers 52.1 mA/cm² above the band gap of 0.88 eV, of which a film 500 nm thick on a mirror, with no reflection at its front, absorbs 33.7. With only the radiative loss of a perfect absorber with that gap, a film's efficiency would be 18.2%. That is as uncertain as the absorption near the edge.", "The shift exceeds the gap that it corrects, so the strength of the absorption near the edge is uncertain. If p, d or f levels of Bi form a band edge, spin–orbit coupling mixes them, which can brighten a weak or forbidden transition, though not one that parity forbids, and can shrink the spread between polarisations.", "Spin–orbit coupling, which is left out, narrows the least direct gap by 0.29 eV, and may move the onsets by as much. A solar cell's efficiency could be far from this one.", "Spin–orbit coupling may invert these bands, which would make this spectrum's edge false."]}, "run_times": {"this_property": ["HSE06 single point with band energies (18 atoms, 60 k-points, bands at 4 k-points): 86 s on 32 vCPUs (Intel Xeon).", "HSE06 single point (18 atoms, 60 k-points): 67 s on 32 vCPUs (Intel Xeon).", "r²SCAN+rVV10 single point with independent-particle optics (18 atoms, 80 k-points, 225 bands, k·p interpolation between the k-points): 1.9 min on 16 vCPUs (Intel Xeon).", "r²SCAN+rVV10 single point with independent-particle optics (18 atoms, 80 k-points, 1 k-point for the optics, 23 empty bands): 24 s on 16 vCPUs (AMD EPYC).", "Together these used 2.0 vCPU-hours."]}}